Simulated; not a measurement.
{"formula": "C14H11N3O5", "space_group": "P-1", "property": "effective masses", "method": {"name": "r²SCAN+rVV10 without spin–orbit coupling or phonons, as the bare bands' conductivity masses, averaged over each edge's carriers at 300 K", "program": "The DFT code and BoltzTraP2 26.3.1"}, "notes": ["A carrier's mass is the harmonic mean over directions.", "The distance to the next band is the least at one k-point, among the states within 0.1 eV of the edge.", "Values are capped at 50 mₑ. A heavier mass is only rough, and the interpolation's noise can make it far too light.", "Coordinates of k are in the reciprocal axes of the conventional cell.", "The remaining notes are on the crystal's structure and ground state.", "In a crystal of molecules, the gap in r²SCAN+rVV10 was typically 35 to 45% narrower than by G₀W₀ in our tests."], "caution": "The crystal's structure or ground state is in some doubt; see the notes after the results.", "values": {"electron_mass_mₑ": 8.6, "electron_masses_by_direction_mₑ": {"at 14° from [110]": 3.8, "at 18° from [1−10]": 14, "at 3° from the normal to the ab plane": "over 50"}, "electron_density_of_states_mass_mₑ": 9.3, "effective_density_of_conduction_states_at_300_K_per_cm3": 7.1e+20, "conduction_bottom_at": "near k = (0.2, 0.17, −0.04)", "distance_to_the_next_conduction_band_eV": 0.13, "hole_mass_mₑ": 4.2, "hole_masses_by_direction_mₑ": {"at 21° from [11−1]": 1.8, "at 8° from [011]": 8.7, "at 27° from [1−11]": 32}, "hole_density_of_states_mass_mₑ": 5.2, "effective_density_of_valence_states_at_300_K_per_cm3": 3e+20, "valence_top_at": "zone-boundary point k = (0.5, 0.5, 0.5)", "distance_to_the_next_valence_band_eV": 0.03}, "structure": {"cell": {"a": 7.417, "b": 7.943, "c": 12.181, "alpha": 74.32, "beta": 73.86, "gamma": 87.91}, "sites": [["C", "2i", 0.0318, 0.1572, 0.2377], ["C", "2i", 0.0292, 0.3301, 0.9199], ["C", "2i", 0.0692, 0.8296, 0.0818], ["C", "2i", 0.1251, 0.2201, 0.6021], ["C", "2i", 0.1281, 0.3057, 0.2332], ["C", "2i", 0.1387, 0.1783, 0.7187], ["C", "2i", 0.1282, 0.0277, 0.1895], ["C", "2i", 0.2848, 0.2678, 0.5077], ["C", "2i", 0.3125, 0.1887, 0.7406], ["C", "2i", 0.32, 0.3249, 0.1779], ["C", "2i", 0.3236, 0.0439, 0.142], ["C", "2i", 0.42, 0.1939, 0.1349], ["C", "2i", 0.4572, 0.2747, 0.5314], ["C", "2i", 0.4726, 0.2382, 0.6465], ["H", "2i", 0.0107, 0.785, 0.4141], ["H", "2i", 0.0778, 0.5965, 0.0333], ["H", "2i", 0.0544, 0.4066, 0.2697], ["H", "2i", 0.106, 0.4127, 0.8337], ["H", "2i", 0.1193, 0.8541, 0.7254], ["H", "2i", 0.1286, 0.289, 0.9725], ["H", "2i", 0.2772, 0.301, 0.417], ["H", "2i", 0.3223, 0.1534, 0.8308], ["H", "2i", 0.3984, 0.9399, 0.1095], ["H", "2i", 0.392, 0.7541, 0.3379], ["H", "2i", 0.4295, 0.7912, 0.9037], ["O", "2i", 0.1882, 0.9114, 0.9938], ["O", "2i", 0.2229, 0.6676, 0.5441], ["O", "2i", 0.3279, 0.6003, 0.205], ["O", "2i", 0.3851, 0.6609, 0.668], ["O", "2i", 0.4194, 0.4865, 0.9008], ["N", "2i", 0.0251, 0.8829, 0.1863], ["N", "2i", 0.4169, 0.4897, 0.16], ["N", "2i", 0.3725, 0.6813, 0.5667]], "relaxed_in": "r²SCAN+rVV10", "starting_structure": "a measured one from the Crystallography Open Database"}, "ground_state": {"method": "r²SCAN+rVV10", "program": "dft", "energy_above_hull_meV_per_atom": 419, "magnetic_order": "none"}, "notes_on_the_results": {"notes": ["Electrons, whose edge lies at a point near k = (0.2, 0.17, −0.04): 3.77 mₑ at 14° from [110], 14.0 at 18° from [1−10] and 86 at 3° from the normal to the ab plane, with a harmonic mean of 8.61. Their density-of-states mass, with all bands and valleys, is 9.30 mₑ. At the edge's own wavevector, the next band lies 0.28 eV higher. Among the states within 0.1 eV of the edge, that vertical distance falls to about 0.13 eV.", "The remaining notes are on the crystal's structure and ground state.", "The crystal's relaxation moved far from the starting structure."], "on_the_method": {"known_error": "We have no test on crystals of molecules or on bands as narrow as its electrons' and holes', whose masses depend strongly on the functional, and whose real carriers often hop as small polarons."}}, "run_times": {"this_property": ["r²SCAN+rVV10 single point with band energies, 6 runs (66 atoms, 18 k-points): from 6 s (bands at 1 k-point) to 56 s (bands at 304 k-points) on 16 vCPUs (AMD EPYC), summing to 3.2 min.", "BoltzTraP2, band interpolation and Boltzmann transport (66 atoms, 6 bands, 520 irreducible k-points): 7 s on 4 vCPUs (AMD EPYC).", "Together these used 52 vCPU-minutes."]}}